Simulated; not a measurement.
{"material": "amorphous Si₂₆Ge₂₅Te₂₅Se₂₄", "family": "selector and phase-change alloys", "design": {"base": "Ge", "second": "Te", "second_percent": 25, "third": "Si", "third_percent": 26, "fourth": "Se", "fourth_percent": 24}, "nominal_atomic_percent": {"Ge": 25.0, "Se": 24.0, "Si": 26.0, "Te": 25.0}, "method": "One cell of this glass, which learned potentials quenched from the melt and DFT then relaxed. One cell's values scatter about the glass's. The melts were cooled under a load, which was chosen to bring six trial glasses near their measured densities. So fast a quench leaves more disorder than a real glass has, and the composition may really crystallise or unmix. VASP then calculated the cells in r²SCAN+rVV10 at one k-point, without spin. A cell counts as relaxed if no force is over 0.15 eV/Å. A learned potential proposes how the ions follow a strain or a field, and directions in which it slides are pinned. That can leave one cell's modulus a fifth too high. The moduli are Voigt's averages, an upper bound. Neighbours are counted within 0.4 Å of the sum of their covalent radii but not across four-membered rings, and their means are over the atoms. The mean bond length averages each kind of bond's median. The formation energy is from the elements' crystals and molecules, whose runs had their own cutoff and k-meshes, with no correction. The electrons' responses are plain r²SCAN's. The spectrum is of independent electrons on a finer mesh, with the empty bands raised by HSE06's shift. Tauc's line is fitted where α is 100,000 to 400,000 per cm. The index is at 1550 nm, from that spectrum alone. The index leaves out the defects' absorption, below the Tauc gap or under 0.25 eV in r²SCAN. A nearly gapless cell's index can be a fifth from the others'.", "check_against_measurements": {"summary": "Against measurements on chalcogenide films and glasses, this method's mean error, and its root-mean-square error in a change, were: density 3% low and 4% (32 cases, and 1 with no value); Young's modulus 14% low and 20% (32 cases); index 7% high and 11% (18 cases); dielectric constant κ 4% high and 24% (8 cases, and 2 with no value); Tauc gap 22% low and 29% (27 cases). Over amorphous materials of all sorts, they were 1% high and 2% for 50 bond lengths, and 1% high and 13% for 53 coordination numbers. Between like materials the Tauc gap did no better than predicting no change. There were too few cases to judge dielectric constant κ. No formation energy or thermal conductivity was compared.", "properties": {"density": {"bar": "met", "least_change_taken_as_resolved": "10%"}, "Young's modulus": {"bar": "missed, with an error in a change of 20%, against a bar of 13% and 44% for predicting no change", "least_change_taken_as_resolved": "22%"}, "refractive index": {"bar": "missed, with an error in a change of 11%, against a bar of 3.5% and 22% for predicting no change", "least_change_taken_as_resolved": "13%"}, "mean bond length": {"bar": "missed, with an error in a change of 2.7% among films, against a bar of 2% and 22% for predicting no change", "least_change_taken_as_resolved": "4%"}, "mean coordination number": {"bar": "missed, with an error in a change of 13% (15% among films), against a bar of 10% and 69% for predicting no change", "least_change_taken_as_resolved": "17%"}}, "failed": {"Tauc gap, between like materials": "an error in a change of 29%, against a bar of 9% and 24% for predicting no change"}}, "atoms_in_the_cell": {"Ge": 25, "Se": 24, "Si": 26, "Te": 25}, "density_g_per_cm3": 4.287, "youngs_modulus_gpa": 25.895, "mean_coordination": 3.0, "mean_bond_length_angstrom": 2.461, "formation_energy_ev_per_atom": -0.059, "bulk_modulus_gpa": 19.31, "shear_modulus_gpa": 10.143, "failures": [], "structure_from_the_learned_potential": {"cubic_cell_side_angstrom": 14.382, "positions_angstrom": {"Ge": [[14.089, 8.565, 8.152], [3.312, 1.991, 6.883], [9.368, 7.631, 5.296], [13.157, 8.228, 4.403], [7.313, 1.778, 7.524], [0.503, 5.378, 2.975], [4.009, 1.175, 10.192], [9.502, 6.028, 7.231], [13.233, 9.852, 6.207], [12.318, 6.057, 0.379], [11.095, 4.555, 5.943], [9.701, 1.401, 7.533], [2.313, 6.415, 6.223], [12.691, 0.793, 9.336], [13.088, 3.619, 12.099], [3.369, 4.127, 5.451], [0.072, 9.093, 2.492], [4.679, 4.32, 0.419], [6.912, 4.13, 8.29], [12.782, 5.486, 10.442], [1.361, 14.343, 1.836], [5.622, 8.984, 5.166], [2.273, 0.592, 12.09], [7.52, 6.464, 0.198], [3.879, 14.022, 8.074]], "Se": [[7.175, 3.803, 14.127], [9.239, 4.154, 2.73], [4.935, 6.939, 0.559], [10.195, 10.054, 11.066], [7.007, 10.217, 1.457], [9.827, 12.057, 14.336], [9.824, 13.907, 11.248], [7.916, 4.266, 10.571], [4.012, 10.317, 8.361], [0.568, 7.082, 1.255], [7.762, 10.132, 7.971], [7.257, 7.409, 12.282], [7.095, 11.354, 12.186], [0.291, 3.973, 13.866], [5.486, 7.151, 8.741], [5.935, 1.228, 11.667], [5.518, 11.32, 4.736], [9.289, 0.314, 2.797], [9.344, 11.3, 4.401], [2.076, 11.708, 4.745], [3.249, 10.793, 1.29], [3.597, 8.636, 11.767], [14.294, 2.31, 4.115], [1.194, 2.277, 8.037]], "Si": [[1.507, 12.194, 0.497], [14.306, 11.875, 5.575], [7.543, 11.881, 14.351], [9.034, 2.227, 4.017], [12.82, 1.04, 5.313], [9.328, 11.865, 12.113], [6.403, 3.45, 11.985], [7.164, 13.813, 2.711], [11.216, 10.048, 7.473], [3.626, 8.317, 9.467], [11.737, 10.96, 9.641], [0.17, 6.392, 5.122], [9.243, 9.849, 6.198], [11.078, 7.308, 3.567], [11.282, 13.268, 9.618], [5.776, 9.086, 7.557], [1.718, 7.21, 8.531], [5.086, 7.097, 12.644], [10.771, 2.225, 5.613], [13.114, 3.802, 2.76], [11.225, 4.951, 3.612], [6.927, 2.172, 5.169], [2.172, 10.066, 3.155], [14.025, 0.749, 7.367], [7.308, 11.517, 3.334], [13.087, 2.772, 0.666]], "Te": [[14.017, 10.032, 10.28], [2.737, 4.064, 2.896], [0.445, 12.809, 7.833], [13.527, 4.848, 6.809], [10.677, 8.118, 1.247], [3.425, 7.962, 4.167], [12.251, 7.199, 12.413], [6.24, 13.943, 0.415], [10.279, 13.255, 7.34], [13.903, 1.063, 11.637], [11.009, 3.239, 13.691], [7.28, 7.634, 3.749], [2.86, 1.387, 0.09], [13.284, 0.3, 0.751], [12.723, 13.167, 4.116], [13.682, 10.816, 0.72], [5.356, 0.57, 4.048], [1.128, 5.543, 10.278], [11.406, 7.644, 8.446], [2.042, 12.363, 12.351], [6.476, 13.82, 8.18], [10.886, 2.634, 9.495], [5.953, 4.505, 4.983], [4.252, 3.564, 8.853], [4.156, 4.742, 12.065]]}}, "structure_relaxed_by_dft": {"cubic_cell_side_angstrom": 14.351, "positions_angstrom": {"Ge": [[14.026, 8.449, 8.196], [3.255, 2.174, 6.865], [9.347, 7.585, 5.321], [13.141, 8.241, 4.375], [7.183, 1.73, 7.565], [0.494, 5.383, 2.908], [4.019, 1.203, 10.058], [9.367, 5.954, 7.244], [13.231, 9.775, 6.254], [12.236, 6.073, 0.427], [11.089, 4.556, 5.971], [9.597, 1.417, 7.551], [2.305, 6.468, 6.198], [12.63, 0.834, 9.322], [13.028, 3.49, 12.052], [3.391, 4.265, 5.373], [0.056, 9.109, 2.436], [4.902, 4.229, 0.575], [6.814, 4.086, 8.281], [12.733, 5.383, 10.362], [1.383, 14.252, 1.755], [5.607, 8.964, 5.114], [2.324, 0.65, 12.012], [7.67, 6.365, 0.164], [3.854, 14.097, 7.886]], "Se": [[7.338, 3.667, 14.062], [9.195, 4.197, 2.799], [5.079, 6.89, 0.611], [10.198, 10.043, 11.072], [7.011, 10.194, 1.444], [9.785, 12.057, 14.315], [9.872, 13.909, 11.272], [7.827, 4.354, 10.52], [3.994, 10.254, 8.344], [0.524, 7.081, 1.181], [7.751, 10.107, 7.929], [7.337, 7.383, 12.274], [7.073, 11.363, 12.125], [0.231, 3.958, 13.838], [5.542, 7.124, 8.692], [6.002, 1.16, 11.498], [5.502, 11.312, 4.71], [9.238, 0.39, 2.724], [9.307, 11.309, 4.399], [2.068, 11.637, 4.816], [3.29, 10.801, 1.344], [3.694, 8.547, 11.772], [14.285, 2.328, 4.091], [1.16, 2.314, 8.122]], "Si": [[1.566, 12.148, 0.43], [14.279, 11.812, 5.65], [7.505, 11.865, 14.301], [9.016, 2.241, 4.052], [12.812, 1.056, 5.293], [9.313, 11.866, 12.087], [6.452, 3.35, 11.958], [7.129, 13.821, 2.673], [11.187, 9.966, 7.484], [3.679, 8.245, 9.461], [11.713, 10.949, 9.609], [0.195, 6.394, 5.047], [9.229, 9.824, 6.17], [11.053, 7.322, 3.579], [11.237, 13.251, 9.565], [5.768, 9.062, 7.503], [1.723, 7.193, 8.565], [5.175, 7.007, 12.666], [10.758, 2.214, 5.648], [13.062, 3.807, 2.769], [11.212, 4.97, 3.638], [6.896, 2.188, 5.196], [2.136, 10.063, 3.155], [13.993, 0.798, 7.366], [7.282, 11.52, 3.311], [12.999, 2.77, 0.693]], "Te": [[13.976, 9.972, 10.293], [2.711, 4.05, 2.852], [0.446, 12.832, 7.871], [13.533, 4.931, 6.793], [10.654, 8.18, 1.275], [3.409, 7.934, 4.075], [11.967, 7.009, 12.347], [6.172, 13.915, 0.386], [10.07, 13.203, 7.37], [13.888, 0.916, 11.635], [10.943, 3.088, 13.633], [7.306, 7.674, 3.688], [2.818, 1.436, 0.107], [13.221, 0.29, 0.821], [12.725, 13.123, 4.161], [13.705, 10.759, 0.577], [5.328, 0.691, 3.932], [1.102, 5.674, 10.429], [11.239, 7.577, 8.501], [2.188, 12.366, 12.276], [6.437, 13.628, 7.914], [10.777, 2.644, 9.521], [5.974, 4.563, 4.881], [4.146, 3.677, 8.939], [4.198, 4.615, 12.23]]}}, "run_times": ["melt and quench on a learned NEP in LAMMPS, and an anneal on PET-MAD-S 1.6, 6 runs (100 atoms): 806 to 1,260 s each on 4 vCPUs (AMD EPYC, Intel Xeon).", "r²SCAN+rVV10 relaxation in VASP, 6 runs (100 atoms): 324 to 997 s each on 16 vCPUs (AMD EPYC, Intel Xeon).", "r²SCAN response to a field in VASP, 4 runs (100 atoms): 1,270 to 4,344 s each on 16 vCPUs (AMD EPYC, Intel Xeon).", "r²SCAN+rVV10 force constants in VASP, 4 runs (100 atoms): 414 to 634 s each on 16 vCPUs (AMD EPYC, Intel Xeon).", "r²SCAN+rVV10 elastic constants in VASP, 5 runs (100 atoms): 638 to 1,378 s each on 16 vCPUs (AMD EPYC, Intel Xeon).", "HSE06 levels in VASP, 4 runs (100 atoms): 153 to 209 s each on 16 vCPUs (AMD EPYC, Intel Xeon).", "r²SCAN optical spectrum in VASP, 4 runs (100 atoms): 499 to 812 s each on 16 vCPUs (AMD EPYC, Intel Xeon).", "r²SCAN+rVV10 elastic constants in VASP, with no result: 1,738 s on 16 vCPUs (AMD EPYC)."]}